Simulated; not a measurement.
{"formula": "AgUI6", "space_group": "P-31m", "property": "magnetic ground state among collinear orders", "method": {"name": "r²SCAN+rVV10", "program": "dft", "known_error": "On compounds of Ce, Yb and the actinides in our tests, it told rightly whether a magnet has a net moment or is an antiferromagnet in 29 of 41, and gave moments to 30 of 43 that have no magnetic order. Its competing phases and elements may have used any of our builds. Put on one zero, their energies agreed within 0.13 meV per atom in nine of ten, but about one magnetic run in fifty ended in another state."}, "notes": ["The moments are spins alone, and a site's is that within a sphere whose radius is about 0.4 of its atom's shortest bond.", "The values with spin–orbit coupling rest on a further run, with no atom moved and the spins started along c. All the others leave it out. A small change in an actinide's spin doesn't show that the coupling matters little.", "A partly filled 5f shell has several states in r²SCAN, and a calculation can end in one that is up to 0.1 eV per atom above the lowest, with another gap and another ranking of the magnetic orders.", "The moments on uranium are the spins alone, without the orbital moment, which opposes the spin and is usually as large or larger. The real moments on uranium, and their order, may be quite different, or they may vanish.", "r²SCAN puts the filled 5f levels of uranium too high and the empty ones too low, so the real gap may be much wider than r²SCAN's, as it was by 1.5 to 2 eV in our tests of three dioxides."], "caution": "Some of these results are doubtful; see the notes after them.", "structure": {"cell": {"a": 7.266, "c": 6.989}, "sites": [["Ag", "1a", 0, 0, 0], ["U", "1b", 0, 0, 0.5], ["I", "6k", 0.33, 0, 0.2579]], "relaxed_in": "r²SCAN+rVV10", "starting_structure": "a calculated one, made by putting other elements into a structure from the Materials Project or the Crystallography Open Database and relaxing it with the learned potential PET-OMat"}, "values": {"magnetic_order": "antiferromagnetic", "kind_of_order_is_decided_in_this_method": true, "net_moment_μB_per_formula_unit": 0.0, "site_moments_μB": {"U": [1.45, -1.45], "I": [0.06, -0.06]}, "with_spin_orbit": {"sizes_of_spin_moments_μB": {"U": 1.31}}, "without_it_on_the_same_k_points": {"sizes_of_spin_moments_μB": {"U": 1.45}}, "list_of_orders": [{"order": "the ground state's order (spins opposed in none of the U–U pairs at 6.99 Å and 2/3 at 7.27 Å)", "energy_meV_per_magnetic_atom": -2.8}, {"order": "spins opposed in all of the U–U pairs at 6.99 Å and 2/3 at 7.27 Å", "energy_meV_per_magnetic_atom": -2.6}, {"order": "spins opposed in all of the U–U pairs at 6.99 Å and none at 7.27 Å", "energy_meV_per_magnetic_atom": -1.9}, {"order": "parallel spins", "energy_meV_per_magnetic_atom": 0}]}, "ground_state": {"method": "r²SCAN+rVV10", "program": "dft", "energy_above_hull_meV_per_atom": 0}, "notes_on_the_results": {"notes": ["By their coarse meshes of k-points, the list's energies can be several meV off.", "The crystal's relaxation moved far from the starting structure.", "The crystal's relaxation began in space group C2 with 8 atoms in the primitive cell, and ended within 0.03 Å of the higher symmetry of space group P-31m.", "Spins are parallel out to 6.99 Å, and opposed in 2/3 of the U–U pairs at 7.27 Å and in 2/3 at 10.08 Å. The spins form alternating (010) layers, 6.3 Å apart. With its spins parallel, the net moment is 1.00 μB per formula unit, which counts the spin outside the spheres too.", "This is the lowest state found from nine collinear starts. The list's distances and energies, per U, are from rougher runs with fewer k-points, on the structure relaxed from parallel spins. With the two compared states relaxed and with the full k-points, this state lies 2.8 meV per U below parallel spins. The list leaves out the state without moments, which lies at +701.", "The ground state's band edges weren't searched for again with spin–orbit coupling, so its gap with that may be too wide."]}}